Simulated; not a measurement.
{"formula": "LaGaO3", "space_group": "Pnma", "property": "refractive index and optical absorption", "method": {"name": "r²SCAN by independent particles, moved to HSE06's gap, without excitons, local fields, phonons or spin–orbit coupling", "program": "dft", "known_error": "In our tests on 54 crystals with direct gaps over 1.2 eV, it missed the refractive index measured below the gap by 3% on average, while Abbe numbers were about a quarter too high, and absorption near the edge was often only half the measured."}, "notes": ["r²SCAN misplaces the f levels of La, so the transitions from or to them are unreliable.", "The remaining notes are on the crystal's structure and ground state.", "The gap in r²SCAN is typically 20 to 30% too narrow, by our tests."], "values": {"refractive_index_at_long_wavelengths": 2.06, "electronic_permittivity": 4.26, "refractive_index_at_589_nm": 2.1, "refractive_index_at_589_nm_by_polarisation": {"along a": 2.09, "along b": 2.09, "along c": 2.12}, "birefringence_at_long_wavelengths": 0.029, "birefringence_at_589_nm": 0.031, "abbe_number": 43, "onset_of_direct_absorption_at_1_per_μm_eV": 5.59, "onset_above_band_gap_eV": 0.17, "onset_of_direct_absorption_at_10_per_μm_eV": 6.24, "direct_absorption_at_589_nm_per_μm": 0, "efficiency_of_an_ideal_solar_cell_0.5_μm_thick_by_direct_absorption_percent": 0.0}, "structure": {"cell": {"a": 5.501, "b": 7.782, "c": 5.522}, "sites": [["La", "4c", 0.0203, 0.25, 0.4947], ["Ga", "4a", 0, 0, 0], ["O", "4c", -0.0086, 0.25, 0.9307], ["O", "8d", 0.2261, 0.5371, 0.7267]], "relaxed_in": "r²SCAN", "starting_structure": "a measured one from the Crystallography Open Database"}, "ground_state": {"method": "r²SCAN", "program": "dft", "energy_above_hull_meV_per_atom": 0, "magnetic_order": "none"}, "notes_on_the_results": {"notes": ["Every transition is moved up by 1.00 eV, which makes the least direct gap 5.51 eV, as in HSE06. The band gap in HSE06 is 5.42 eV, and without phonons nothing is absorbed between the two.", "The transition across r²SCAN's least direct gap, at Γ, is allowed: its Kane energy 2|p|²/m is 2.2 eV, as a mean over polarisations (6.6 along a, 0.00 along b and 0.00 along c). That is summed over the 2 transitions within about 0.03 eV of the lowest. Another strong transition lies only 0.12 eV higher, and isn't counted.", "Some polarisation reaches 1 per μm at 5.54 eV, and at 5.65 eV all of them do, a spread of 0.11 eV. By axis, it is first reached at 5.54 eV along a, 5.62 eV along b and 5.65 eV along c.", "Up to 13 eV, the mean ε₂, smoothed, has peaks of 4.6 at 7.2 eV and 7.2 at 9.1 eV.", "The onsets share the error of HSE06's gap. In our tests on crystals other than halides to which it gave 4 to 6 eV, HSE06 missed 14 measured band gaps by 0.4 eV on average, nearly always too narrow, and 28 edges of absorption by as much, either way."]}, "run_times": {"this_property": ["HSE06 single point with band energies (20 atoms, 24 k-points, bands at 4 k-points): 57 s on 16 vCPUs (AMD EPYC).", "r²SCAN single point with independent-particle optics, 2 runs (20 atoms, 72 k-points): 14 s (1 k-point for the optics, 84 empty bands) and 4.3 min (103 empty bands) on 4 vCPUs (AMD EPYC).", "Together these used 33 vCPU-minutes."]}}